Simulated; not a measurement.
{"formula": "Rb10O3Br4", "space_group": "I4/mmm", "property": "refractive index and optical absorption", "method": {"name": "r²SCAN+rVV10 by independent particles, moved to HSE06's gap, without excitons, local fields, phonons or spin–orbit coupling", "program": "dft", "known_error": "In our tests on 54 crystals with direct gaps over 1.2 eV, it missed the refractive index measured below the gap by 3% on average, while Abbe numbers were about a quarter too high, and absorption near the edge was often only half the measured."}, "notes": ["The onsets share the error of HSE06's gap. In our tests on 150 semiconductors to which it gave 1 to 4 eV, HSE06 missed the measured gap by 0.3 eV on average, and was up to about 1 eV too narrow in ionic ones."], "caution": "Some of these results are doubtful; see the notes after them.", "structure": {"cell": {"a": 5.411, "c": 38.61}, "sites": [["Rb", "4c", 0, 0.5, 0], ["Rb", "4e", 0, 0, 0.0703], ["Rb", "4e", 0, 0, 0.2094], ["Rb", "8g", 0, 0.5, 0.1384], ["O", "2a", 0, 0, 0], ["O", "4e", 0, 0, 0.1416], ["Br", "4e", 0, 0, 0.2999], ["Br", "4e", 0, 0, 0.4315]], "relaxed_in": "r²SCAN+rVV10", "starting_structure": "a calculated one from the Alexandria database"}, "values": {"refractive_index_at_long_wavelengths": 1.65, "electronic_permittivity": 2.72, "refractive_index_at_589_nm": 1.68, "refractive_index_at_589_nm_by_polarisation": {"across c": 1.67, "along c": 1.72}, "birefringence_at_long_wavelengths": 0.02, "birefringence_at_589_nm": 0.055, "abbe_number": null, "onset_of_direct_absorption_at_1_per_μm_eV": 1.85, "onset_above_band_gap_eV": 0.17, "onset_of_direct_absorption_at_10_per_μm_eV": 5.66, "direct_absorption_at_589_nm_per_μm": 1.7, "efficiency_of_an_ideal_solar_cell_0.5_μm_thick_by_direct_absorption_percent": 21.8}, "ground_state": {"method": "r²SCAN+rVV10", "program": "dft", "energy_above_hull_meV_per_atom": 19, "magnetic_order": "none"}, "notes_on_the_results": {"notes": ["Every transition is moved up by 0.88 eV, which makes the least direct gap 1.68 eV, as in HSE06. That is also its band gap.", "The transition across r²SCAN+rVV10's least direct gap, at Γ, is weak: its Kane energy 2|p|²/m is 0.20 eV, as a mean over polarisations (0.30 across c and 0.00 along c). That is summed over the 4 transitions within about 0.03 eV of the lowest. No transition at that point up to 3.0 eV higher has a mean Kane energy of 1 eV.", "Some polarisation reaches 1 per μm at 1.73 eV, and at 1.90 eV all of them do, a spread of 0.16 eV. By axis, it is first reached at 1.73 eV across c and 1.90 eV along c.", "Up to 9 eV, the mean ε₂, smoothed by 0.1 eV, has a peak of 2.6 at 7.9 eV.", "Light of 589 nm lies above the direct gap, so the index there is the real part of a complex one, which we haven't tested and which can change fast with the wavelength. The mean index doesn't rise from 656 nm to 486, where it is 1.72 and 1.66, so it has no Abbe number.", "Sunlight (AM1.5G) offers 23.0 mA/cm² above the band gap of 1.68 eV, of which a film 500 nm thick on a mirror, with no reflection at its front, absorbs 17.2. With only the radiative loss of a perfect absorber with that gap, a film's efficiency would be 21.8%. That is as uncertain as the absorption near the edge.", "The shift exceeds the gap that it corrects, so the strength of the absorption near the edge is uncertain.", "The remaining notes are on the crystal's structure and ground state.", "At its size, the gap in r²SCAN+rVV10 is typically 20 to 40% too narrow, by our tests, and can be under half the real one."]}, "run_times": {"this_property": ["HSE06 single point with band energies (17 atoms, 25 k-points, bands at 4 k-points): 40 s on 16 vCPUs (Intel Xeon).", "r²SCAN+rVV10 single point with independent-particle optics (17 atoms, 81 k-points, 165 bands, k·p interpolation between the k-points): 2.7 min on 4 vCPUs (Intel Xeon).", "r²SCAN+rVV10 single point with independent-particle optics (17 atoms, 81 k-points, 1 k-point for the optics, 28 empty bands): 82 s on 4 vCPUs (Intel Xeon).", "Together these used 27 vCPU-minutes."]}}